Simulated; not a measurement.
{"formula": "HfB2O5", "space_group": "P2_1/c", "property": "Seebeck coefficient against doping and temperature", "of": {"carriers": "electrons"}, "method": {"name": "Boltzmann equation at a constant relaxation time, on r²SCAN's bands with spin–orbit coupling", "program": "The DFT code and BoltzTraP2 26.3.1", "known_error": "In our only tests with gaps over 1 eV in r²SCAN, on three oxides and TiCoSb, whose gaps reach 2.2 eV, it fell short of all 14 measured coefficients, typically by a third. Our checks add no k-points between the lines that a note describes, so a value can occasionally be off by several times what they show, above all where many bands cross near an edge, as in a supercell."}, "notes": ["Each mass is that of one parabolic band with as many electrons and the same conductivity or Seebeck coefficient.", "The values without an axis are for grains of all orientations side by side. In so low a symmetry the axes are the conductivity's principal ones, which are found anew at each doping and temperature.", "While one sign of carrier conducts, the coefficient depends on how the relaxation time changes with energy, and not on its length. The second set of values has scattering in proportion to the density of states, which in doped crystals missed measurements by more, nearly always falling short, and sometimes had the wrong sign.", "Doping only moves the Fermi level in the static crystal's bands, which is crude at 10²¹ per cm³. Phonon drag and polarons are left out, and whether the crystal can be so doped or so heated isn't calculated.", "The remaining notes are on the crystal's structure and ground state.", "The gap in r²SCAN is typically 20 to 30% too narrow, by our tests."], "caution": "Some of these results are doubtful; see the notes after them.", "structure": {"cell": {"a": 4.384, "b": 6.906, "c": 8.97, "beta": 90.72}, "sites": [["Hf", "4e", 0.0012, 0.1123, 0.1707], ["B", "4e", 0.4643, 0.0869, 0.6664], ["B", "4e", 0.4727, 0.7293, 0.5764], ["O", "4e", 0.2132, 0.5903, 0.8206], ["O", "4e", 0.2315, 0.5971, 0.532], ["O", "4e", 0.3051, 0.1551, 0.8082], ["O", "4e", 0.3294, 0.6047, 0.1503], ["O", "4e", 0.3471, 0.2217, 0.5547]], "relaxed_in": "r²SCAN", "starting_structure": "a calculated one from the Materials Project"}, "values": {"net_doping_per_cm3": [1e+18, 1e+19, 1e+20, 1e+21], "seebeck_coefficient_microvolt_per_K": {"300 K": [-626, -428, -237, -94], "600 K": [-730, -532, -336, -157], "900 K": [-784, -585, -388, -198]}, "seebeck_coefficient_with_scattering_by_density_of_states_microvolt_per_K": {"300 K": [-566, -368, -176, -29], "600 K": [-656, -458, -262, -85], "900 K": [-714, -515, -318, -131]}, "seebeck_coefficient_by_axis_microvolt_per_K": {"best conducting": {"300 K": [-630, -432, -242, -105], "600 K": [-746, -548, -352, -176], "900 K": [-802, -604, -407, -216]}, "second": {"300 K": [-612, -414, -221, -61], "600 K": [-693, -495, -298, -113], "900 K": [-740, -542, -344, -151]}, "third": {"300 K": [-645, -448, -258, -112], "600 K": [-739, -541, -344, -153], "900 K": [-776, -578, -380, -183]}}, "conductivity_over_relaxation_time_1e18_per_ohm_m_s": {"300 K": [0.011, 0.11, 1.1, 8.7], "600 K": [0.0084, 0.084, 0.82, 7.1], "900 K": [0.0064, 0.064, 0.63, 5.7]}, "conductivity_over_relaxation_time_by_axis_1e18_per_ohm_m_s": {"best conducting": {"300 K": [0.017, 0.17, 1.6, 14], "600 K": [0.014, 0.14, 1.4, 13], "900 K": [0.012, 0.12, 1.2, 11]}, "second": {"300 K": [0.011, 0.11, 1.1, 6.9], "600 K": [0.007, 0.07, 0.67, 4.9], "900 K": [0.0044, 0.044, 0.43, 3.4]}, "third": {"300 K": [0.0047, 0.047, 0.47, 4.8], "600 K": [0.0042, 0.042, 0.42, 3.8], "900 K": [0.0032, 0.032, 0.32, 2.8]}}, "fermi_level_above_the_conduction_band_bottom_eV": {"300 K": [-0.12, -0.06, 0.0, 0.11], "600 K": [-0.31, -0.19, -0.07, 0.07], "900 K": [-0.53, -0.35, -0.17, 0.02]}, "conductivity_mass_in_electron_masses": {"300 K": [2.6, 2.6, 2.7, 3.2], "600 K": [3.4, 3.4, 3.4, 4.0], "900 K": [4.4, 4.4, 4.5, 5.0]}, "seebeck_mass_in_electron_masses": {"300 K": [2.8, 2.8, 2.8, 3.4], "600 K": [3.1, 3.1, 3.1, 3.3], "900 K": [3.2, 3.2, 3.2, 3.1]}, "highest_power_factor_over_relaxation_time_1e10_W_per_m_K2_s": {"300 K": 7.9, "600 K": 18, "900 K": 22}, "doping_at_that_power_factor_per_cm3": {"300 K": 7e+20, "600 K": 9e+20, "900 K": 1e+21}, "seebeck_coefficient_at_that_power_factor_microvolt_per_K": {"300 K": -114, "600 K": -162, "900 K": -198}, "gap_of_these_bands_eV": 5.0}, "ground_state": {"method": "r²SCAN", "program": "dft", "energy_above_hull_meV_per_atom": 0, "magnetic_order": "none"}, "notes_on_the_results": {"notes": ["The bands have a gap of 5.00 eV, against a gap of 5.01 eV without spin–orbit coupling.", "Within 0.3 eV of their bottom, the conduction bands have minima at Γ (one valley), at Γ (one valley, 0.10 eV higher), at the zone-boundary point k = (0, 0.5, 0) (one valley, 0.12 eV higher), at a point near k = (0, 0.23, 0) (2 valleys, 0.22 eV higher) and further off at other points. Here k is in the reciprocal axes of the conventional cell. Valleys with a barrier of under 15 meV between them count as one. Where two bands cross, the interpolation can make the crossing look like a valley.", "The sums count the calculated bands' states within 1.2 eV of the band edges, with BoltzTraP2's limit on the Fermi function's argument (fd._FD_XMAX) set to 60. For the second set, our script finds the mean squared velocity at each energy in bins of 0.005 meV, on up to eight randomly shifted k-meshes.", "BoltzTraP2 interpolated the bands from 610 k-points that symmetry leaves distinct, and misses further points near the edges by about 1 meV. The crystal's lattice planes lie up to 9.0 Å apart, so each k-point near a band edge was put on a line of 12 across the zone, at right angles to those planes. As a check, the sums were repeated with lines of half as many, and with a Fourier series that is smoother from one line to the next, each time with other random shifts. That changes the given tables of Seebeck coefficients and conductivities by 1% or less, with a coefficient's size taken as at least 86 μV/K and at most 500.", "The highest power factor is sought among the dopings of 10¹⁷ to 10²¹ per cm³ that give the coefficient the carriers' own sign, and leave the Fermi level within 0.5 eV of the gap. At 900 K it is still rising at one of those limits."]}, "run_times": {"this_property": ["r²SCAN+SOC single point with band energies, 3 runs (32 atoms, 36 k-points): from 48 s (bands at 48 k-points) to 56 s (bands at 84 k-points) on 16 vCPUs (AMD EPYC), summing to 2.7 min.", "r²SCAN+SOC single point with band energies, 3 runs (32 atoms, 36 k-points): from 79 s (bands at 147 k-points) to 3.8 min (bands at 146 k-points) on 16 vCPUs (Intel Xeon), summing to 7.6 min.", "BoltzTraP2, band interpolation and Boltzmann transport, 3 runs (32 atoms, 17 bands): from 37 s (310 irreducible k-points) to 43 s (610 irreducible k-points) on 4 vCPUs (AMD EPYC), summing to 1.9 min.", "BoltzTraP2, band interpolation and search for valleys (32 atoms, 17 bands, 176 irreducible k-points): 2 s on 4 vCPUs (AMD EPYC).", "Together these used 2.9 vCPU-hours."]}}